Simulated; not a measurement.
{"formula": "AuGa4Te7", "space_group": "Pmn2_1", "property": "Bader charges", "method": {"name": "r²SCAN+rVV10, with Bader's analysis of the density", "program": "our DFT code", "known_error": "In our tests on over 100 crystals, our DFT code's and VASP's mean charges of an element differed by 0.01 e in the median, and by about 0.3 e at most, in perchlorates, where our DFT code's match a calculation with all the electrons."}, "notes": ["Sites are numbered by element in the order of the structure's list, and are given only where an element's atoms differ by 0.05 e or more.", "A Bader charge is not an oxidation state: in a salt it's usually smaller, and in an alloy it also counts how the atoms share the space.", "Our own script averages the atoms' charges, and gives any maximum of the density on a bond between two like atoms of a non-metal or metalloid to those atoms.", "Electrons between the atoms, as in an electride, count as an atom's unless the density has a maximum there.", "The values leave out spin–orbit coupling."], "caution": "The crystal's structure or ground state is in some doubt; see the notes after the results.", "structure": {"cell": {"a": 15.643, "b": 7.418, "c": 6.927}, "sites": [["Au", "2a", 0, 0.2577, 0], ["Ga", "4b", 0.128, 0.174, 0.4459], ["Ga", "4b", 0.2386, 0.6757, 0.4376], ["Te", "2a", 0, 0.3866, 0.3545], ["Te", "4b", 0.1091, 0.8531, 0.2929], ["Te", "4b", 0.1358, 0.1201, 0.8205], ["Te", "4b", 0.2306, 0.6578, 0.824]], "relaxed_in": "r²SCAN+rVV10", "starting_structure": "a calculated one from the Alexandria database"}, "values": {"mean_charges_e": {"Au": -0.24, "Ga": 0.66, "Te": -0.34}, "charges_of_unlike_sites_e": {"Te1": -0.26, "Te2": -0.37, "Te3": -0.28, "Te4": -0.43}, "mean_basin_volumes_Å3": {"Au": 32.2, "Ga": 17.9, "Te": 40.3}}, "ground_state": {"method": "r²SCAN+rVV10", "program": "our DFT code", "energy_above_hull_meV_per_atom": 93, "magnetic_order": "ferromagnetic", "kind_of_order_is_decided_in_this_method": false}, "notes_on_the_results": {"notes": ["The basins leave out 4% of the cell, where the density is under 0.001 electrons per bohr³.", "The remaining notes are on the crystal's structure and ground state.", "The magnetic order is undecided, since a rougher run with opposed spins, which are slight within the atomic spheres, ended near or below parallel spins and wasn't followed up. DFT often gives a metal weak moments that the real one lacks, so this one's may not be real.", "The ground state's Fermi level lies about 0.5 eV below a gap of about 0.8 eV, with 2 holes between them for every 24 atoms."]}, "run_times": {"this_property": ["Our DFT code, r²SCAN+rVV10 single point with Bader charges (24 atoms, 120 k-points, spin-polarised): 6.2 min on 16 vCPUs (AMD EPYC)."]}}